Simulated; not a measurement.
{"formula": "BaZnOSe", "space_group": "P3m1", "property": "electric field gradients and quadrupole couplings", "method": {"name": "r²SCAN", "program": "dft", "known_error": "In our tests on 74 crystals, 83 quadrupole couplings of various elements lay typically 10% from the measured ones, and within 25% four times in five, though small ones can be far off."}, "notes": ["The gradients are for atoms at rest. Vzz is the tensor's principal value of largest size. A coupling is the size of eQVzz/h, for the isotope's tabulated quadrupole moment Q (Stone, IAEA, INDC(NDS)-0833, 2021).", "The remaining notes are on the crystal's structure and ground state.", "The gap of an oxide of Zn, Cd, In or tetravalent Sn in r²SCAN is often half the real one."], "caution": "The crystal's structure or ground state is in some doubt; see the notes after the results.", "values": {"sites": {"Ba": {"Vzz_1e21_V_per_m2": 13.8, "asymmetry": 0.0, "isotope": "137Ba", "quadrupole_coupling_size_MHz": 79.0, "highest_NQR_line_MHz": 39.5}, "Zn": {"Vzz_1e21_V_per_m2": -7.25, "asymmetry": 0.0, "Vzz_axis": "along c (towards a neighbouring O)", "isotope": "67Zn", "quadrupole_coupling_size_MHz": 21.4, "highest_NQR_line_MHz": 6.42}, "O": {"Vzz_1e21_V_per_m2": 6.39, "asymmetry": 0.0, "isotope": "17O", "quadrupole_coupling_size_MHz": 3.96, "highest_NQR_line_MHz": 1.19}, "Se": {"Vzz_1e21_V_per_m2": -14.6, "asymmetry": 0.0}}}, "structure": {"cell": {"a": 4.149, "c": 6.158}, "sites": [["Ba", "1a", 0, 0, 0], ["Zn", "1b", "1/3", "2/3", 0.442], ["O", "1b", "1/3", "2/3", 0.1351], ["Se", "1c", "2/3", "1/3", 0.5842]], "relaxed_in": "r²SCAN", "starting_structure": "a calculated one from the Alexandria database"}, "ground_state": {"method": "r²SCAN", "program": "dft", "energy_above_hull_meV_per_atom": 63, "magnetic_order": "none"}, "notes_on_the_results": {"notes": ["The remaining notes are on the crystal's structure and ground state.", "Another structure of this formula, one from OQMD in space group P6_3mc, lies 25 meV per atom below the crystal."]}, "run_times": {"this_property": ["r²SCAN single point with electric field gradients (4 atoms, 450 k-points): 9 s on 4 vCPUs (AMD EPYC)."]}}